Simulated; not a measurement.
{"formula": "CoMo2Sb2O10", "space_group": "C2/c", "property": "band gap", "method": {"name": "HSE06, without phonons or spin–orbit coupling, but for the values that name the coupling", "program": "dft", "known_error": "In our tests on 44 magnetic insulators of 3d metals, HSE06 missed the measured gap, mostly an edge of absorption, by 0.7 eV on average, and was usually too wide."}, "notes": ["The least direct gap is taken within one spin.", "Excitations within a partly filled d shell can absorb light far below this gap.", "That is with the moments along c, and is only an estimate, since a magnet's band edges may be other states in the two methods.", "Coordinates of k are in the reciprocal axes of the conventional cell.", "The remaining notes are on the crystal's structure and ground state.", "r²SCAN+U can choose the wrong magnetic order, or give one to a crystal that really has none."], "caution": "The crystal's structure or ground state is in some doubt; see the notes after the results.", "structure": {"cell": {"a": 27.614, "b": 5.825, "c": 5.019, "beta": 94.74}, "sites": [["Co", "4e", 0, 0.1608, 0.25], ["Mo", "8f", 0.0825, 0.3097, 0.7723], ["Sb", "8f", 0.1915, 0.2943, 0.2047], ["O", "8f", 0.0399, 0.1285, 0.9224], ["O", "8f", 0.048, 0.3873, 0.4515], ["O", "8f", 0.1232, 0.4076, 0.0991], ["O", "8f", 0.1257, 0.1251, 0.6782], ["O", "8f", 0.2129, 0.4053, 0.8636]], "relaxed_in": "r²SCAN+U (U = 2.3 eV on Co and 2.7 eV on Mo)", "starting_structure": "a calculated one from the Open Quantum Materials Database"}, "values": {"band_gap_eV": 2.95, "gap_type": "between opposite spins", "valence_top_at": "Γ", "conduction_bottom_at": "Γ", "least_direct_gap_eV": 2.99, "least_direct_gap_at": "zone-boundary point k = (1, 0, 0)", "band_gap_with_spin_orbit_eV": 2.95, "sizes_of_the_largest_moments_within_atomic_spheres_μB": {"Co": 2.62}}, "ground_state": {"method": "r²SCAN+U", "program": "dft", "energy_above_hull_meV_per_atom": 80, "band_gap_eV": 2.34, "band_gap_with_spin_orbit_eV": 2.33, "magnetic_order": "ferromagnetic", "kind_of_order_is_decided_in_this_method": false}, "notes_on_the_results": {"notes": ["The valence top is in the majority spin, and the conduction bottom in the other.", "Spin–orbit coupling doesn't change the gap in r²SCAN+U on this structure, and so is taken not to change HSE06's.", "The remaining notes are on the crystal's structure and ground state.", "The magnetic order is undecided, since the lowest states are too close to rank with confidence.", "The gap depends on the order: in r²SCAN+U and on the same k-points, another state, with opposed spins and no net moment, has a gap that is 0.24 eV wider."]}, "run_times": {"this_property": ["HSE06 single point with band energies (30 atoms, 20 k-points, bands at 4 k-points, spin-polarised): 1.8 min on 16 vCPUs (AMD EPYC)."]}}